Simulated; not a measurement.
{"formula": "CeI2F", "space_group": "P6_3/mmc", "property": "electric field gradients and quadrupole couplings", "method": {"name": "r²SCAN+rVV10", "program": "dft", "known_error": "In our tests on 74 crystals, none a known magnet or with a U, 83 quadrupole couplings lay typically 10% from the measured ones, but small ones can be far off, and in four salts with nearly degenerate d orbitals Fe's Mössbauer splittings were mostly 1.6 to 3 times too large."}, "notes": ["The gradients are for atoms at rest. Vzz is the tensor's principal value of largest size. A coupling is the size of eQVzz/h, for the isotope's tabulated quadrupole moment Q (Stone, IAEA, INDC(NDS)-0833, 2021).", "Spin–orbit coupling is left out, which can move the gradients at and beside Ce and I. In our tests it moved some heavy elements' by next to nothing, and Bi's in Bi₂Se₃ by over half.", "The gradients are those of the magnetic state, whose order, uneven filling of the orbitals or slight distortion can give a site a gradient or an asymmetry that the structure's symmetry forbids. Where it makes a site's atoms differ, the largest is given. An NQR line leaves out the hyperfine field of that order, which would split it.", "The remaining notes are on the crystal's structure and ground state.", "r²SCAN leaves the 4f electron of trivalent Ce at the Fermi level, which can make an insulator a metal. A partly filled 4f shell has several states in r²SCAN, and a calculation can end in one that is up to 0.1 eV per atom above the lowest.", "r²SCAN+rVV10 can choose the wrong magnetic order, or give one to a crystal that really has none."], "caution": "The crystal's structure or ground state is in some doubt; see the notes after the results.", "values": {"sites": {"Ce": {"Vzz_1e21_V_per_m2": null}, "I": {"Vzz_1e21_V_per_m2": 7.65, "asymmetry": 0.09, "Vzz_axis": "along c", "isotope": "127I", "quadrupole_coupling_size_MHz": 127, "highest_NQR_line_MHz": 38.1}, "F": {"Vzz_1e21_V_per_m2": -5.51, "asymmetry": 0.03}}}, "structure": {"cell": {"a": 4.241, "c": 15.665}, "sites": [["Ce", "2b", 0, 0, 0.25], ["I", "4f", "1/3", "2/3", 0.6088], ["F", "2c", "1/3", "2/3", 0.25]], "relaxed_in": "r²SCAN+rVV10", "starting_structure": "a calculated one, made by putting other elements into a structure from the Materials Project or the Crystallography Open Database and relaxing it with the learned potential PET-OMat"}, "ground_state": {"method": "r²SCAN+rVV10", "program": "dft", "energy_above_hull_meV_per_atom": 0, "magnetic_order": "antiferromagnetic", "kind_of_order_is_decided_in_this_method": false}, "notes_on_the_results": {"notes": ["In 10²¹ V/m², Vzz comes out as +10.3 (asymmetry 0.19) at Ce. That isn't given as a value, since the f shell may be partly filled, and this calculation can't be relied on for which of its orbitals are filled.", "Among the atoms of I, Vzz lies along 2 different directions.", "By Löwdin's projections, I's p orbital along the axis of Vzz holds 1.73 electrons, and the two across it 1.77 each on average. These counts move charge from anions to cations, so they compare only between sites with like neighbours, and to about 0.03 electron. In our tests an imbalance of under 0.2 electron followed the gradient poorly.", "The remaining notes are on the crystal's structure and ground state.", "The magnetic order is undecided, since the states that were compared may fill their orbitals differently.", "In its magnetic order, a distortion shifts atoms by up to 0.04 Å, which is averaged out in the structure that is given.", "Beside the open 4f shell of trivalent Ce, the gap in r²SCAN+rVV10 usually opens at the 4f levels, and one of this size was typically a third of HSE06's in our tests."]}, "run_times": {"this_property": ["r²SCAN+rVV10 single point with electric field gradients (16 atoms, 80 k-points, spin-polarised): 59 s on 16 vCPUs (Intel Xeon).", "r²SCAN+rVV10 single point (16 atoms, 80 k-points, spin-polarised): 70 s on 16 vCPUs (Intel Xeon).", "Together these used 34 vCPU-minutes."]}}